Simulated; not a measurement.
{"material": "amorphous Ga₃₈Sn₃₃In₂₉ oxide", "nominal_atomic_percent": {"Ga": 14.26, "In": 10.88, "O": 62.48, "Sn": 12.38}, "how_its_cells_were_made": "The learned potential PET-MAD-S 1.6 cooled 6 melts of about 101 atoms (starting temperature 3300 to 3800 K) at 74 to 84 K/ps, with its pressure corrected to DFT's, to 45% of their starting temperature, and then to 300 K in a few ps. VASP, in r²SCAN+rVV10 without spin, then relaxed each glass's atoms and volume at 0 K. Springs kept the hot anions from pairing. So fast a quench leaves more disorder than a real glass has, and the composition may really crystallise or unmix.", "cell": "Number 2 of 6. One cell's values scatter about the glass's.", "atoms_in_the_cell": {"Ga": 15, "In": 11, "O": 63, "Sn": 12}, "structure": {"method": "A learned potential's quench, last relaxed in r²SCAN+rVV10 by our DFT code.", "cubic_cell_side_angstrom": 10.852, "positions_angstrom": {"Ga": [[4.01, 5.82, 0.92], [8.73, 0.99, 4.72], [5.83, 1.07, 4.2], [2.18, 5.27, 5.99], [10.4, 4.1, 0.41], [3.5, 8.01, 4.64], [6.58, 8.94, 5.44], [6.95, 7.94, 8.57], [6.31, 7.07, 3.06], [9.05, 9.65, 7.33], [9.35, 1.76, 9.0], [7.59, 9.93, 2.5], [1.45, 2.52, 8.84], [7.63, 4.85, 8.35], [9.03, 6.86, 5.14]], "In": [[6.75, 1.71, 7.65], [10.0, 3.94, 6.64], [0.47, 2.79, 3.52], [9.56, 6.86, 1.93], [4.65, 3.64, 9.58], [3.34, 7.01, 8.82], [7.88, 3.88, 4.03], [0.63, 10.81, 6.07], [1.43, 9.78, 9.24], [9.21, 9.32, 10.59], [2.69, 0.16, 3.64]], "O": [[6.05, 2.04, 9.74], [7.14, 0.39, 1.1], [3.58, 5.32, 10.08], [4.77, 8.9, 5.78], [9.58, 2.69, 4.78], [6.13, 8.77, 2.26], [1.11, 3.47, 10.47], [9.4, 5.32, 8.4], [8.21, 3.17, 7.78], [5.22, 4.16, 1.32], [9.56, 0.48, 10.46], [5.29, 7.59, 9.27], [7.66, 5.77, 2.7], [3.19, 8.95, 3.07], [5.19, 1.73, 2.6], [5.01, 6.72, 4.39], [2.51, 2.49, 2.69], [10.81, 2.02, 1.62], [2.33, 0.97, 6.99], [0.93, 0.95, 4.34], [7.92, 3.2, 2.01], [2.18, 6.75, 4.8], [3.48, 3.93, 5.27], [0.75, 5.3, 7.15], [3.67, 6.04, 6.94], [6.78, 10.35, 4.24], [9.08, 2.96, 10.49], [10.76, 2.35, 7.87], [7.13, 1.91, 5.2], [5.41, 3.55, 7.19], [8.36, 0.48, 8.07], [9.42, 10.46, 5.64], [0.96, 4.42, 4.72], [3.1, 5.27, 2.48], [8.59, 5.11, 5.54], [8.89, 8.79, 1.73], [3.71, 2.26, 0.19], [2.09, 10.82, 1.66], [0.52, 9.19, 0.12], [7.23, 9.09, 7.13], [2.33, 9.58, 5.47], [4.94, 0.84, 7.36], [6.59, 4.78, 9.86], [4.13, 1.04, 4.93], [1.3, 7.5, 8.93], [7.16, 8.91, 10.21], [9.83, 7.85, 6.43], [5.75, 6.58, 1.16], [10.27, 6.75, 3.83], [2.96, 3.3, 8.18], [7.54, 7.74, 4.46], [10.83, 10.04, 7.84], [3.45, 7.71, 0.45], [9.07, 8.15, 8.83], [0.03, 4.58, 2.17], [8.85, 0.5, 2.95], [4.48, 10.23, 0.26], [0.94, 7.18, 1.8], [5.79, 4.16, 4.28], [3.25, 9.22, 8.44], [6.69, 6.14, 7.31], [9.09, 5.55, 0.38], [1.6, 0.95, 9.8]], "Sn": [[10.55, 6.87, 8.03], [5.3, 5.29, 5.98], [1.83, 1.78, 0.77], [5.34, 1.11, 0.53], [8.87, 1.56, 1.18], [3.76, 2.39, 6.58], [4.21, 3.59, 3.01], [7.16, 4.82, 0.92], [2.03, 8.8, 1.39], [1.21, 5.85, 3.27], [3.68, 10.23, 6.83], [5.44, 8.5, 0.3]]}}, "density": {"method": "The volume that VASP's r²SCAN+rVV10 gave after the learned potential's quench.", "known_error": "It was 4% from the measured density (root mean square) in 45 oxide glasses and dense films.", "g_per_cm3": 6.16}, "thermal_conductivity": {"method": "Calculated by the harmonic theory of Allen and Feldman, in r²SCAN+rVV10 without spin, by our plane-wave PAW DFT code. That relaxed the cell's atoms again at its volume, to 0.003 eV/Å, and found its force constants by perturbation theory, at 500 eV and Γ. They were interpolated to 4×4×4 wavevectors, with the long-ranged forces of the Born charges. A mode's diffusivity sums its couplings to the others by the heat flux, and we gave that sum's delta function a Gaussian's standard deviation of 1 meV, which is four spacings of the lower half of the modes. The modes have Bose–Einstein statistics, and the structure is frozen at every temperature. Anharmonicity, the long free paths of sound waves, any electrons' heat and a film's interfaces are left out.", "known_error": "It usually reads low, and it failed its check on films. For about 55 bulk oxide glasses at room temperature, it gave a median 0.8 of the measured value, and 0.65 to 1.1 for eight in ten. About a quarter of those were measured as diffusivities, which we multiplied by our own heat capacities. For 19 oxide and nitride films the median was 0.8 too, but that range was 0.5 to 1.6, and it predicted the changes between one laboratory's films no better than assuming none. In–Zn and In–Ga–Zn oxides read 0.45 to 0.75, and no oxide of Hf or Zr could be checked. Other temperatures are nearly unchecked, and the cold values can be much lower still, as Si₃N₄'s was at 100 K.", "at_300_k_w_per_m_k": 0.79, "along_x_y_and_z_at_300_k_w_per_m_k": [0.817, 0.802, 0.753], "by_temperature_w_per_m_k": {"100 K": 0.439, "150 K": 0.58, "200 K": 0.676, "250 K": 0.743, "300 K": 0.79, "400 K": 0.849, "500 K": 0.881, "600 K": 0.9}}, "dielectric_response": {"method": "Perturbation theory in r²SCAN+rVV10 by our DFT code, on a shifted 2×2×2 mesh, with the ions' part from the harmonic modes at Γ. One soft mode can dominate that part in a cell.", "known_error": "These weren't themselves checked against measurements. In 356 oxide cells both constants were a median 2% above those of a method in VASP, whose static constant erred by about 25% against measured oxides. That one was 1.6 to 1.8 times too high for five of nine films with much La or Zr, and only 0.4 to 0.6 of the four highest measured constants, those of Nb₂O₅, SrTa₂O₆, LaLuO₃ and a bismuth borate.", "electronic_dielectric_constant": 4.05, "static_dielectric_constant": 14.3, "mean_born_charges_e": {"Ga": 3.03, "In": 3.29, "O": -2.06, "Sn": 3.99}}, "run_times": ["r²SCAN+rVV10 relaxation, perturbation theory with a field and Allen–Feldman sums in our DFT code (101 atoms): 588 s on 16 vCPUs (AMD EPYC)."]}